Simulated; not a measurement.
{"formula": "C18H16Cl2", "space_group": "P-1", "property": "electric field gradients and quadrupole couplings", "method": {"name": "r²SCAN+rVV10", "program": "dft", "known_error": "In our tests on 74 crystals, 83 quadrupole couplings of various elements lay typically 10% from the measured ones, and within 25% four times in five, though small ones can be far off."}, "notes": ["The gradients are for atoms at rest. Vzz is the tensor's principal value of largest size. A coupling is the size of eQVzz/h, for the isotope's tabulated quadrupole moment Q (Stone, IAEA, INDC(NDS)-0833, 2021). A site's number counts its element's sites in the structure's order.", "Our tests had no ²H. Where water or a CH₃, NH₃ or NH₄ group turns, a measured coupling is an average, and can be far smaller.", "The remaining notes are on the crystal's structure and ground state.", "In a crystal of molecules, the gap in r²SCAN+rVV10 was typically 35 to 45% narrower than by G₀W₀ in our tests."], "caution": "Some of these results are doubtful; see the notes after them.", "values": {"sites": {"C1": {"Vzz_1e21_V_per_m2": 3.08, "asymmetry": 0.09}, "C2": {"Vzz_1e21_V_per_m2": 2.82, "asymmetry": 0.13}, "C3": {"Vzz_1e21_V_per_m2": 0.98, "asymmetry": 0.99}, "C4": {"Vzz_1e21_V_per_m2": 2.69, "asymmetry": 0.57}, "C5": {"Vzz_1e21_V_per_m2": 2.77, "asymmetry": 0.2}, "C6": {"Vzz_1e21_V_per_m2": 2.75, "asymmetry": 0.14}, "C7": {"Vzz_1e21_V_per_m2": 2.99, "asymmetry": 0.13}, "C8": {"Vzz_1e21_V_per_m2": -3.56, "asymmetry": 0.78}, "C9": {"Vzz_1e21_V_per_m2": 2.09, "asymmetry": 0.24}, "H1": {"Vzz_1e21_V_per_m2": 2.67, "asymmetry": 0.04, "isotope": "2H", "quadrupole_coupling_size_MHz": 0.184, "highest_NQR_line_MHz": 0.14}, "H2": {"Vzz_1e21_V_per_m2": 2.66, "asymmetry": 0.05, "isotope": "2H", "quadrupole_coupling_size_MHz": 0.184, "highest_NQR_line_MHz": 0.14}, "H3": {"Vzz_1e21_V_per_m2": 2.91, "asymmetry": 0.05, "isotope": "2H", "quadrupole_coupling_size_MHz": 0.201, "highest_NQR_line_MHz": 0.154}, "H4": {"Vzz_1e21_V_per_m2": 2.82, "asymmetry": 0.07, "isotope": "2H", "quadrupole_coupling_size_MHz": 0.195, "highest_NQR_line_MHz": 0.149}, "H5": {"Vzz_1e21_V_per_m2": 2.86, "asymmetry": 0.05, "isotope": "2H", "quadrupole_coupling_size_MHz": 0.198, "highest_NQR_line_MHz": 0.15}, "H6": {"Vzz_1e21_V_per_m2": 2.82, "asymmetry": 0.08, "isotope": "2H", "quadrupole_coupling_size_MHz": 0.195, "highest_NQR_line_MHz": 0.15}, "H7": {"Vzz_1e21_V_per_m2": 2.87, "asymmetry": 0.07, "isotope": "2H", "quadrupole_coupling_size_MHz": 0.198, "highest_NQR_line_MHz": 0.152}, "H8": {"Vzz_1e21_V_per_m2": 2.87, "asymmetry": 0.06, "isotope": "2H", "quadrupole_coupling_size_MHz": 0.198, "highest_NQR_line_MHz": 0.152}, "Cl": {"Vzz_1e21_V_per_m2": 33.2, "asymmetry": 0.18, "Vzz_axis": "towards a neighbouring C", "isotope": "35Cl", "quadrupole_coupling_size_MHz": 65.5, "highest_NQR_line_MHz": 32.9}}}, "structure": {"cell": {"a": 5.59, "b": 8.131, "c": 8.251, "alpha": 69.98, "beta": 81.96, "gamma": 83.56}, "sites": [["C", "2i", 0.0774, 0.2381, 0.3428], ["C", "2i", 0.0751, 0.4165, 0.3166], ["C", "2i", 0.0932, 0.2725, 0.8059], ["C", "2i", 0.1058, 0.467, 0.769], ["C", "2i", 0.104, 0.8261, 0.7136], ["C", "2i", 0.2864, 0.5323, 0.8256], ["C", "2i", 0.2865, 0.711, 0.7972], ["C", "2i", 0.3281, 0.1661, 0.8321], ["C", "2i", 0.3882, 0.0523, 0.9847], ["H", "2i", 0.0311, 0.7794, 0.0764], ["H", "2i", 0.0138, 0.2547, 0.6994], ["H", "2i", 0.1039, 0.9655, 0.6914], ["H", "2i", 0.2158, 0.4658, 0.3624], ["H", "2i", 0.2211, 0.1494, 0.4073], ["H", "2i", 0.2518, 0.041, 0.0948], ["H", "2i", 0.4288, 0.4431, 0.8916], ["H", "2i", 0.4296, 0.7607, 0.84], ["Cl", "2i", 0.4699, 0.7999, 0.3562]], "relaxed_in": "r²SCAN+rVV10", "starting_structure": "a measured one from the Crystallography Open Database"}, "ground_state": {"method": "r²SCAN+rVV10", "program": "dft", "energy_above_hull_meV_per_atom": 159, "magnetic_order": "none"}, "notes_on_the_results": {"notes": ["By Löwdin's projections, Cl's p orbital along the axis of Vzz holds 1.29 electrons, and the two across it 1.93 each on average. These counts move charge from anions to cations, so they compare only between sites with like neighbours, and to about 0.03 electron. In our tests such counts followed large changes of a gradient, but not always those of about 10%.", "Where the asymmetry is near 1, Vzz's sign and axis say little."]}, "run_times": {"this_property": ["r²SCAN+rVV10 single point with electric field gradients (36 atoms, 112 k-points): 8 s on 16 vCPUs (AMD EPYC).", "r²SCAN+rVV10 single point (36 atoms, 112 k-points): 26 s on 16 vCPUs (Intel Xeon).", "Together these used 9.1 vCPU-minutes."]}}